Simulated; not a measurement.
{"material": "amorphous In₃₉Sn₃₉Zn₂₂ oxide", "nominal_atomic_percent": {"In": 15.09, "O": 61.32, "Sn": 15.09, "Zn": 8.51}, "how_its_cells_were_made": "The learned potential PET-MAD-S 1.6 cooled 6 melts of about 100 atoms (starting temperature 3400 to 3900 K) at 74 to 85 K/ps, with its pressure corrected to DFT's, to 45% of their starting temperature, and then to 300 K in a few ps. VASP, in r²SCAN+rVV10 without spin, then relaxed each glass's atoms and volume at 0 K. Springs kept the hot anions from pairing. So fast a quench leaves more disorder than a real glass has, and the composition may really crystallise or unmix.", "cell": "Number 4 of 6. One cell's values scatter about the glass's.", "atoms_in_the_cell": {"In": 14, "O": 59, "Sn": 15, "Zn": 8}, "structure": {"method": "A learned potential's quench, last relaxed in r²SCAN+rVV10 by our DFT code.", "cubic_cell_side_angstrom": 10.691, "positions_angstrom": {"In": [[1.47, 3.88, 9.54], [3.96, 6.87, 8.91], [4.23, 6.27, 3.28], [1.08, 8.22, 8.35], [4.85, 3.55, 7.72], [9.05, 5.24, 2.95], [7.71, 3.09, 9.27], [3.13, 0.62, 8.19], [3.36, 9.04, 0.79], [9.48, 5.37, 7.2], [4.87, 1.13, 0.56], [6.92, 8.52, 3.71], [10.15, 9.13, 1.72], [9.45, 0.03, 8.76]], "O": [[0.72, 4.33, 7.45], [7.69, 10.07, 7.9], [3.86, 2.82, 1.35], [9.55, 10.65, 0.24], [5.16, 2.52, 4.36], [5.37, 5.1, 1.85], [1.1, 2.42, 0.64], [8.2, 9.82, 2.51], [2.37, 6.76, 7.55], [7.66, 7.85, 10.12], [2.28, 1.96, 3.42], [1.71, 1.64, 5.95], [10.48, 4.7, 10.36], [3.26, 0.25, 10.23], [5.14, 7.74, 7.38], [3.24, 4.19, 6.31], [2.4, 7.75, 10.02], [0.07, 4.23, 2.49], [2.68, 9.61, 7.04], [10.18, 6.92, 8.5], [6.29, 1.53, 2.15], [5.03, 8.32, 10.32], [9.12, 1.66, 2.86], [6.8, 2.34, 7.45], [0.72, 10.18, 8.9], [1.42, 9.89, 1.36], [10.44, 7.4, 0.62], [2.92, 4.51, 3.7], [8.35, 9.34, 5.08], [9.22, 3.49, 6.15], [2.45, 4.93, 0.7], [8.23, 2.69, 0.51], [2.87, 7.0, 4.95], [6.11, 4.65, 6.43], [3.46, 4.52, 9.02], [5.48, 5.78, 9.96], [1.59, 2.02, 8.57], [8.29, 6.88, 6.44], [8.09, 5.73, 1.06], [0.02, 5.92, 5.38], [0.3, 8.61, 6.3], [5.68, 7.81, 2.21], [4.13, 10.52, 2.16], [6.68, 0.14, 10.59], [0.27, 10.53, 3.91], [5.53, 2.91, 9.8], [10.06, 0.61, 6.36], [8.16, 5.05, 8.83], [5.42, 7.36, 4.76], [7.4, 1.24, 5.18], [4.31, 1.72, 6.74], [8.27, 6.92, 3.74], [9.52, 2.11, 8.67], [5.42, 10.06, 5.21], [2.71, 9.61, 4.47], [10.66, 7.9, 3.38], [5.14, 10.41, 8.2], [2.85, 7.38, 2.1], [7.5, 4.08, 3.78]], "Sn": [[0.1, 2.39, 7.1], [8.04, 0.85, 1.34], [4.42, 4.31, 0.16], [7.3, 3.26, 5.56], [6.41, 6.81, 0.71], [3.28, 2.7, 5.01], [9.09, 0.39, 4.36], [1.98, 3.51, 2.16], [1.86, 5.6, 6.07], [9.25, 6.28, 10.13], [6.44, 9.31, 9.31], [9.6, 7.7, 5.12], [4.04, 8.57, 5.81], [1.17, 10.32, 5.7], [6.25, 0.5, 6.74]], "Zn": [[6.02, 3.39, 2.72], [6.43, 6.58, 6.35], [1.2, 0.58, 10.6], [9.99, 3.21, 0.94], [1.5, 6.63, 0.78], [1.8, 8.02, 3.61], [5.24, 0.62, 3.59], [2.2, 0.15, 2.86]]}}, "density": {"method": "The volume that VASP's r²SCAN+rVV10 gave after the learned potential's quench.", "known_error": "It was 4% from the measured density (root mean square) in 45 oxide glasses and dense films.", "g_per_cm3": 6.6}, "thermal_conductivity": {"method": "Calculated by the harmonic theory of Allen and Feldman, in r²SCAN+rVV10 without spin, by our plane-wave PAW DFT code. That relaxed the cell's atoms again at its volume, to 0.003 eV/Å, and found its force constants by perturbation theory, at 500 eV and Γ. They were interpolated to 4×4×4 wavevectors, with the long-ranged forces of the Born charges. A mode's diffusivity sums its couplings to the others by the heat flux, and we gave that sum's delta function a Gaussian's standard deviation of 1.1 meV, which is four spacings of the lower half of the modes. The modes have Bose–Einstein statistics, and the structure is frozen at every temperature. Anharmonicity, the long free paths of sound waves, any electrons' heat and a film's interfaces are left out.", "known_error": "It usually reads low, and it failed its check on films. For about 55 bulk oxide glasses at room temperature, it gave a median 0.8 of the measured value, and 0.65 to 1.1 for eight in ten. About a quarter of those were measured as diffusivities, which we multiplied by our own heat capacities. For 19 oxide and nitride films the median was 0.8 too, but that range was 0.5 to 1.6, and it predicted the changes between one laboratory's films no better than assuming none. In–Zn and In–Ga–Zn oxides read 0.45 to 0.75, and no oxide of Hf or Zr could be checked. Other temperatures are nearly unchecked, and the cold values can be much lower still, as Si₃N₄'s was at 100 K.", "at_300_k_w_per_m_k": 0.811, "along_x_y_and_z_at_300_k_w_per_m_k": [0.827, 0.804, 0.8], "by_temperature_w_per_m_k": {"100 K": 0.458, "150 K": 0.599, "200 K": 0.696, "250 K": 0.764, "300 K": 0.811, "400 K": 0.868, "500 K": 0.899, "600 K": 0.918}}, "dielectric_response": {"method": "Perturbation theory in r²SCAN+rVV10 by our DFT code, on a shifted 2×2×2 mesh, with the ions' part from the harmonic modes at Γ. One soft mode can dominate that part in a cell.", "known_error": "These weren't themselves checked against measurements. In 356 oxide cells both constants were a median 2% above those of a method in VASP, whose static constant erred by about 25% against measured oxides. That one was 1.6 to 1.8 times too high for five of nine films with much La or Zr, and only 0.4 to 0.6 of the four highest measured constants, those of Nb₂O₅, SrTa₂O₆, LaLuO₃ and a bismuth borate.", "electronic_dielectric_constant": 4.39, "static_dielectric_constant": 15.1, "mean_born_charges_e": {"In": 3.31, "O": -2.11, "Sn": 4.03, "Zn": 2.19}}, "run_times": ["r²SCAN+rVV10 relaxation, perturbation theory with a field and Allen–Feldman sums in our DFT code (96 atoms): 749 s on 16 vCPUs (AMD EPYC)."]}